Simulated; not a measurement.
{"formula": "SrCuScS3", "space_group": "C2/m", "property": "spin–orbit splittings at the band edges", "method": {"name": "r²SCAN with spin–orbit coupling", "program": "dft", "known_error": "In our tests on 11 semiconductors with no atom heavier than tellurium, r²SCAN's split-off energies were typically 5% under the measured ones (in Carrier and Wei, arXiv:cond-mat/0403409), while its gaps are usually too narrow, and its spin splittings have had only one test against measurement (Sakano et al., arXiv:1205.3005)."}, "notes": ["The bands, and so the gap, were made self-consistent with spin–orbit coupling, with no atom moved.", "The crystal has an inversion, which with time reversal keeps every level twofold, so no band's spins are split.", "Coordinates of k are in the reciprocal axes of the conventional cell.", "The remaining notes are on the crystal's structure and ground state.", "r²SCAN puts Cu's and Ag's filled d levels too high, so such a compound's gap is typically 0.6 to 1.1 eV too narrow, and can close."], "caution": "The crystal's structure or ground state is in some doubt; see the notes after the results.", "values": {"r²SCAN_gap_without_the_coupling_eV": 0.57, "r²SCAN_gap_with_the_coupling_eV": 0.56, "valence_top_at": "Γ", "conduction_bottom_at": "zone-boundary point k = (1, 0, 0)", "valence_spin_splitting_meV": 0, "valence_spin_splitting_coefficient_α_eV_Å": 0, "conduction_spin_splitting_meV": 0, "conduction_spin_splitting_coefficient_α_eV_Å": 0}, "measured": ["Measured on SrScCuS3 (Cmcm): band gap 2.24 eV (powder, diffuse reflectance)."], "structure": {"cell": {"a": 16.734, "b": 3.816, "c": 7.843, "beta": 102.3}, "sites": [["Sr", "4i", 0.1329, 0, 0.5725], ["Cu", "4i", 0.4662, 0, 0.7929], ["Sc", "4i", 0.1637, 0, 0.0808], ["S", "2a", 0, 0, 0], ["S", "2d", 0, 0.5, 0.5], ["S", "4i", 0.3236, 0, 0.1337], ["S", "4i", 0.3258, 0, 0.6938]], "relaxed_in": "r²SCAN", "starting_structure": "a calculated one from the Open Quantum Materials Database"}, "ground_state": {"method": "r²SCAN", "program": "dft", "energy_above_hull_meV_per_atom": 90, "magnetic_order": "none"}, "notes_on_the_results": {"notes": ["Without the coupling, neither edge is a threefold level that lies clear of the other bands, so no split-off energy is given.", "The remaining notes are on the crystal's structure and ground state.", "The crystal lies 90 meV per atom above another structure of this formula, one from Alexandria in space group Cmcm."]}, "run_times": {"this_property": ["r²SCAN+SOC single point with band energies (12 atoms, 80 k-points, with a search for the band edges over many further k-points): 15 s on 16 vCPUs (AMD EPYC)."]}}